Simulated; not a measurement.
{"formula": "RbAgHfTe3", "space_group": "P2_1/m", "property": "Bader charges", "method": {"name": "r²SCAN+rVV10, with Bader's analysis of the density", "program": "our DFT code", "known_error": "In our tests on over 100 crystals, our DFT code's and VASP's mean charges of an element differed by 0.01 e in the median, and by about 0.3 e at most, in perchlorates, where our DFT code's match a calculation with all the electrons."}, "notes": ["Sites are numbered by element in the order of the structure's list, and are given only where an element's atoms differ by 0.05 e or more.", "A Bader charge is not an oxidation state: in a salt it's usually smaller, and in an alloy it also counts how the atoms share the space.", "Our own script averages the atoms' charges, and gives any maximum of the density on a bond between two like atoms of a non-metal or metalloid to those atoms.", "The values leave out spin–orbit coupling.", "The remaining notes are on the crystal's structure and ground state.", "r²SCAN+rVV10 puts Cu's and Ag's filled d levels too high, so such a compound's gap is typically 0.6 to 1.1 eV too narrow, and can close.", "With spin–orbit coupling a gap in r²SCAN+rVV10 is usually too narrow, so it needn't be nearer the real one than the gap without."], "values": {"mean_charges_e": {"Rb": 0.79, "Ag": 0.05, "Hf": 1.86, "Te": -0.9}, "charges_of_unlike_sites_e": {"Te1": -0.91, "Te2": -0.75, "Te3": -1.04}, "mean_basin_volumes_Å3": {"Rb": 28.5, "Ag": 21.2, "Hf": 15.1, "Te": 41.9}}, "structure": {"cell": {"a": 8.935, "b": 4.213, "c": 10.881, "beta": 111.42}, "sites": [["Rb", "2e", 0.2425, 0.25, 0.2095], ["Ag", "2e", 0.4283, 0.25, 0.9002], ["Hf", "2e", 0.8052, 0.25, 0.3348], ["Te", "2e", 0.4047, 0.25, 0.6381], ["Te", "2e", 0.7666, 0.25, 0.0657], ["Te", "2e", 0.9522, 0.25, 0.6263]], "relaxed_in": "r²SCAN+rVV10", "starting_structure": "a measured one from the Crystallography Open Database"}, "ground_state": {"method": "r²SCAN+rVV10", "program": "our DFT code", "energy_above_hull_meV_per_atom": 0, "magnetic_order": "none"}, "run_times": {"this_property": ["Our DFT code, r²SCAN+rVV10 single point with Bader charges (12 atoms, 120 k-points): 20 s on 16 vCPUs (AMD EPYC)."]}}